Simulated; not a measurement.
{"material": "amorphous Ge₂₁Se₄₆S₃₃", "family": "selector and phase-change alloys", "design": {"base": "Se", "second": "Ge", "second_percent": 21, "third": "S", "third_percent": 33, "fourth": null, "fourth_percent": 0}, "nominal_atomic_percent": {"Ge": 21.0, "S": 33.0, "Se": 46.0}, "method": "One cell of this glass, which learned potentials quenched from the melt and DFT then relaxed. One cell's values scatter about the glass's. The melts were cooled under a load, which was chosen to bring six trial glasses near their measured densities. So fast a quench leaves more disorder than a real glass has, and the composition may really crystallise or unmix. VASP then calculated the cells in r²SCAN+rVV10 at one k-point, without spin. A cell counts as relaxed if no force is over 0.15 eV/Å. A learned potential proposes how the ions follow a strain or a field, and directions in which it slides are pinned. That can leave one cell's modulus a fifth too high. The moduli are Voigt's averages, an upper bound. Neighbours are counted within 0.4 Å of the sum of their covalent radii but not across four-membered rings, and their means are over the atoms. The mean bond length averages each kind of bond's median. The formation energy is from the elements' crystals and molecules, whose runs had their own cutoff and k-meshes, with no correction. The electrons' responses are plain r²SCAN's. The spectrum is of independent electrons on a finer mesh, with the empty bands raised by HSE06's shift. Tauc's line is fitted where α is 100,000 to 400,000 per cm. The index is at 1550 nm, from that spectrum alone. The index leaves out the defects' absorption, below the Tauc gap or under 0.25 eV in r²SCAN. A nearly gapless cell's index can be a fifth from the others'.", "check_against_measurements": {"summary": "Against measurements on chalcogenide films and glasses, this method's mean error, and its root-mean-square error in a change, were: density 3% low and 4% (32 cases, and 1 with no value); Young's modulus 14% low and 20% (32 cases); index 7% high and 11% (18 cases); dielectric constant κ 4% high and 24% (8 cases, and 2 with no value); Tauc gap 22% low and 29% (27 cases). Over amorphous materials of all sorts, they were 1% high and 2% for 50 bond lengths, and 1% high and 13% for 53 coordination numbers. Between like materials the Tauc gap did no better than predicting no change. There were too few cases to judge dielectric constant κ. No formation energy or thermal conductivity was compared.", "properties": {"density": {"bar": "met", "least_change_taken_as_resolved": "10%"}, "Young's modulus": {"bar": "missed, with an error in a change of 20%, against a bar of 13% and 44% for predicting no change", "least_change_taken_as_resolved": "22%"}, "refractive index": {"bar": "missed, with an error in a change of 11%, against a bar of 3.5% and 22% for predicting no change", "least_change_taken_as_resolved": "13%"}, "mean bond length": {"bar": "missed, with an error in a change of 2.7% among films, against a bar of 2% and 22% for predicting no change", "least_change_taken_as_resolved": "4%"}, "mean coordination number": {"bar": "missed, with an error in a change of 13% (15% among films), against a bar of 10% and 69% for predicting no change", "least_change_taken_as_resolved": "17%"}}, "failed": {"Tauc gap, between like materials": "an error in a change of 29%, against a bar of 9% and 24% for predicting no change"}}, "atoms_in_the_cell": {"Ge": 21, "S": 33, "Se": 46}, "density_g_per_cm3": 3.453, "youngs_modulus_gpa": 11.285, "mean_coordination": 2.42, "mean_bond_length_angstrom": 2.294, "formation_energy_ev_per_atom": -0.136, "bulk_modulus_gpa": 8.734, "shear_modulus_gpa": 4.392, "failures": [], "structure_from_the_learned_potential": {"cubic_cell_side_angstrom": 14.418, "positions_angstrom": {"Ge": [[11.834, 9.281, 8.729], [0.28, 4.852, 11.563], [14.362, 4.731, 2.831], [6.405, 7.699, 7.583], [9.285, 6.511, 9.031], [5.105, 6.481, 2.125], [6.152, 4.912, 13.86], [9.625, 11.472, 7.393], [0.419, 10.738, 9.835], [2.225, 9.737, 12.033], [12.062, 12.77, 9.462], [4.748, 8.138, 13.507], [0.288, 9.718, 4.095], [14.02, 4.333, 8.811], [2.421, 7.3, 4.113], [6.609, 11.394, 7.422], [0.49, 1.484, 1.467], [4.913, 13.687, 5.423], [2.972, 14.181, 2.818], [13.221, 3.394, 5.752], [14.127, 12.789, 2.966]], "S": [[4.219, 3.165, 6.82], [5.219, 10.228, 12.809], [12.78, 5.082, 7.141], [7.475, 0.323, 10.728], [8.05, 0.242, 8.734], [2.78, 7.639, 12.572], [5.386, 9.578, 6.961], [0.683, 2.477, 8.146], [6.234, 3.274, 12.374], [11.224, 13.026, 7.393], [14.138, 3.498, 0.953], [1.677, 12.605, 1.913], [4.023, 0.293, 11.266], [7.358, 6.378, 2.253], [8.544, 9.98, 12.749], [13.91, 7.953, 5.237], [3.41, 11.012, 13.438], [8.116, 11.864, 5.801], [4.463, 6.424, 4.255], [6.291, 6.786, 12.644], [2.635, 1.793, 2.01], [13.977, 9.499, 8.192], [2.501, 9.512, 3.909], [9.077, 5.542, 6.996], [1.04, 5.8, 9.661], [10.846, 7.402, 13.267], [2.846, 14.4, 5.029], [10.538, 9.491, 6.934], [9.547, 11.722, 13.151], [7.741, 8.056, 9.346], [12.826, 3.951, 10.662], [11.579, 3.423, 4.233], [4.59, 8.481, 1.296]], "Se": [[12.015, 5.671, 13.791], [1.298, 7.087, 6.178], [4.434, 6.511, 8.187], [9.128, 1.324, 2.486], [6.607, 0.974, 5.224], [12.553, 11.567, 1.687], [11.0, 0.203, 10.446], [10.19, 13.698, 2.911], [8.157, 12.921, 14.362], [9.89, 3.195, 9.287], [4.192, 4.811, 0.742], [14.214, 6.403, 13.296], [4.817, 12.918, 7.639], [13.392, 1.478, 7.148], [11.485, 7.166, 9.693], [11.597, 0.11, 12.73], [10.703, 2.334, 1.044], [10.519, 8.556, 0.755], [14.153, 1.64, 12.388], [14.322, 10.073, 12.058], [10.111, 1.931, 13.271], [5.292, 4.316, 8.355], [7.854, 6.981, 5.849], [14.401, 13.039, 9.483], [7.966, 4.671, 0.981], [8.147, 2.293, 7.96], [5.289, 11.929, 3.861], [14.162, 11.773, 5.094], [8.285, 9.005, 0.306], [12.158, 5.426, 3.494], [5.359, 2.94, 4.942], [1.267, 6.577, 2.136], [13.795, 9.563, 1.862], [0.891, 3.564, 4.634], [5.763, 13.384, 11.043], [13.57, 0.62, 3.246], [8.574, 12.185, 2.112], [3.967, 0.724, 13.446], [0.529, 0.097, 13.939], [8.85, 4.805, 10.617], [6.148, 1.549, 13.741], [2.734, 10.318, 9.784], [1.71, 3.063, 12.088], [5.1, 13.45, 2.083], [11.293, 10.785, 10.487], [8.125, 11.4, 9.242]]}}, "structure_relaxed_by_dft": {"cubic_cell_side_angstrom": 14.405, "positions_angstrom": {"Ge": [[11.821, 9.284, 8.696], [0.293, 4.91, 11.591], [14.373, 4.703, 2.826], [6.368, 7.726, 7.572], [9.252, 6.522, 9.041], [5.144, 6.429, 2.121], [6.204, 4.866, 13.814], [9.611, 11.484, 7.382], [0.407, 10.721, 9.845], [2.183, 9.684, 12.064], [12.035, 12.791, 9.469], [4.751, 8.094, 13.492], [0.298, 9.689, 4.073], [14.015, 4.35, 8.849], [2.429, 7.259, 4.113], [6.59, 11.437, 7.405], [0.499, 1.468, 1.457], [4.905, 13.685, 5.39], [2.991, 14.166, 2.771], [13.248, 3.374, 5.776], [14.128, 12.762, 2.946]], "S": [[4.153, 3.236, 6.721], [5.183, 10.205, 12.797], [12.755, 5.06, 7.17], [7.456, 0.239, 10.779], [7.99, 0.232, 8.791], [2.759, 7.578, 12.598], [5.362, 9.62, 6.936], [0.728, 2.5, 8.207], [6.393, 3.163, 12.393], [11.215, 13.043, 7.391], [14.129, 3.479, 0.941], [1.687, 12.58, 1.871], [3.98, 0.178, 11.287], [7.4, 6.365, 2.239], [8.491, 10.033, 12.666], [13.896, 7.908, 5.216], [3.385, 10.967, 13.467], [8.105, 11.919, 5.787], [4.489, 6.389, 4.26], [6.266, 6.732, 12.574], [2.653, 1.808, 1.971], [13.974, 9.521, 8.154], [2.516, 9.481, 3.87], [8.995, 5.497, 7.043], [1.049, 5.849, 9.664], [10.8, 7.353, 13.204], [2.832, 14.398, 4.986], [10.522, 9.498, 6.897], [9.5, 11.78, 13.042], [7.684, 8.053, 9.358], [12.807, 4.022, 10.716], [11.618, 3.392, 4.229], [4.618, 8.431, 1.302]], "Se": [[11.969, 5.631, 13.794], [1.302, 7.091, 6.189], [4.357, 6.57, 8.148], [9.165, 1.336, 2.438], [6.583, 1.003, 5.199], [12.535, 11.528, 1.688], [10.972, 0.241, 10.432], [10.205, 13.683, 2.904], [8.159, 12.946, 14.339], [9.823, 3.2, 9.289], [4.246, 4.75, 0.731], [14.174, 6.388, 13.392], [4.784, 12.951, 7.622], [13.474, 1.455, 7.165], [11.463, 7.183, 9.684], [11.65, 0.146, 12.702], [10.76, 2.319, 1.009], [10.492, 8.556, 0.683], [14.134, 1.684, 12.383], [14.247, 9.984, 12.037], [10.133, 1.954, 13.217], [5.165, 4.363, 8.319], [7.8, 6.936, 5.867], [14.378, 13.043, 9.56], [8.028, 4.695, 0.934], [7.99, 2.324, 8.079], [5.288, 11.921, 3.837], [14.18, 11.746, 5.083], [8.257, 9.012, 0.222], [12.165, 5.395, 3.477], [5.336, 2.963, 4.871], [1.295, 6.547, 2.127], [13.829, 9.543, 1.825], [0.938, 3.576, 4.643], [5.729, 13.291, 11.104], [13.618, 0.617, 3.289], [8.588, 12.165, 2.081], [3.906, 0.775, 13.461], [0.54, 0.098, 13.909], [8.893, 4.833, 10.679], [6.104, 1.471, 13.802], [2.735, 10.296, 9.829], [1.736, 3.124, 12.095], [5.126, 13.441, 2.048], [11.273, 10.78, 10.462], [8.111, 11.41, 9.228]]}}, "run_times": ["melt and quench on a learned NEP in LAMMPS, and an anneal on PET-MAD-S 1.6, 6 runs (100 atoms): 739 to 823 s each on 4 vCPUs (Intel Xeon).", "r²SCAN+rVV10 relaxation in VASP, 6 runs (100 atoms): 547 to 1,939 s each on 16 vCPUs (AMD EPYC).", "r²SCAN response to a field in VASP, 4 runs (100 atoms): 1,696 to 2,679 s each on 16 vCPUs (AMD EPYC).", "r²SCAN+rVV10 force constants in VASP, 4 runs (100 atoms): 680 to 751 s each on 16 vCPUs (AMD EPYC).", "r²SCAN+rVV10 elastic constants in VASP, 6 runs (100 atoms): 1,121 to 1,909 s each on 16 vCPUs (AMD EPYC, Intel Xeon).", "HSE06 levels in VASP, 4 runs (100 atoms): 181 to 259 s each on 16 vCPUs (AMD EPYC, Intel Xeon).", "r²SCAN optical spectrum in VASP, 4 runs (100 atoms): 698 to 870 s each on 16 vCPUs (AMD EPYC)."]}